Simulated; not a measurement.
{"formula": "Sr2CeUO6", "space_group": "P2_1/c", "property": "magnetic ground state among collinear orders", "method": {"name": "r²SCAN+U (U = 1 eV on Ce and 1 eV on uranium)", "program": "dft", "known_error": "On oxides and halides of Ce and uranium we have tested it on only two measured magnets, which are too few to give its error."}, "notes": ["The moments are spins alone, and a site's is that within a sphere whose radius is about 0.4 of its atom's shortest bond.", "The values with spin–orbit coupling rest on a further run, with no atom moved and the spins started along c. All the others leave it out. A small change in Ce's spin doesn't show that the coupling matters little.", "The moments on uranium are the spins alone, without the orbital moment, which opposes the spin and is usually as large or larger. The real moments on uranium, and their order, may be quite different, or they may vanish.", "The electrons with a U may settle in several states, and this is the lowest that a search found in this cell. The moment on Ce is the spin alone, without the orbital moment, which opposes the spin and is usually larger.", "In our tests on UO₂, CeO₂ and CeF₃, the gap in r²SCAN+U was about 1 to 3 eV too narrow (against the measured gaps in Chen and Kaltsoyannis, J. Phys. Chem. C 126, 11426, 2022; Lukens et al., Chemical Science, 2023; and Itoh et al., Journal of Luminescence, 2009).", "With spin–orbit coupling a gap in r²SCAN+U is usually too narrow, so it needn't be nearer the real one than the gap without."], "caution": "Some of these results are doubtful; see the notes after them.", "structure": {"cell": {"a": 6.026, "b": 6.212, "c": 10.532, "beta": 124.87}, "sites": [["Sr", "4e", 0.2616, 0.0484, 0.7478], ["Ce", "2a", 0, 0, 0], ["U", "2d", 0.5, 0, 0.5], ["O", "4e", 0.1516, 0.0506, 0.2639], ["O", "4e", 0.2665, 0.6876, 0.0552], ["O", "4e", 0.3805, 0.214, 0.0661]], "relaxed_in": "r²SCAN+U (U = 1 eV on Ce and 1 eV on uranium)", "starting_structure": "a calculated one from the Alexandria database"}, "values": {"magnetic_order": "ferrimagnetic", "kind_of_order_is_decided_in_this_method": true, "net_moment_μB_per_formula_unit": 0.0, "site_moments_μB": {"Ce": 0.94, "U": -0.9}, "with_spin_orbit": {"sizes_of_spin_moments_μB": {"Ce": 0.93, "U": 0.84}}, "without_it_on_the_same_k_points": {"sizes_of_spin_moments_μB": {"Ce": 0.94, "U": 0.9}}, "list_of_orders": [{"order": "the ground state's order (spins opposed in none of the U–U pairs at 6.03 Å, none at 6.11 Å and all of the Ce–U pairs at 4.32 Å)", "energy_meV_per_magnetic_atom": -2.2}, {"order": "spins opposed in none of the U–U pairs at 6.03 Å, half at 6.11 Å and 5/6 of the Ce–U pairs at 4.32 Å", "energy_meV_per_magnetic_atom": -1.9}, {"order": "spins opposed in all of the U–U pairs at 6.03 Å, half at 6.11 Å and 2/3 of the Ce–U pairs at 4.32 Å", "energy_meV_per_magnetic_atom": -1.6}, {"order": "parallel spins", "energy_meV_per_magnetic_atom": 0}]}, "ground_state": {"method": "r²SCAN+U", "program": "dft", "energy_above_hull_meV_per_atom": 0}, "notes_on_the_results": {"notes": ["By their coarse meshes of k-points, the list's energies can be several meV off.", "Spins are opposed in all of the Ce–U pairs at 4.32 Å and in none of the Ce–Ce pairs at 6.03 Å.", "This is the lowest state found from 20 collinear starts. The list's distances and energies, per Ce or U atom, are from rougher runs with fewer k-points, on the structure relaxed from parallel spins. With the full k-points, and relaxed only where that promised a gain, this state lies 2.3 meV per Ce or U atom below parallel spins. Relaxing this order promised next to no gain, so its structure is the one to which the parallel start relaxed. The list leaves out further states, from −1.5 up."]}}